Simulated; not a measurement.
{"fragment": "AlBr3", "formula": "AlBr3", "face": "Mo(321)", "about": "Part of a network of reactions for the thermal atomic layer deposition of Mo on itself. The slab was cut from the crystal at rev-vdW-DF2's lattice (a = 3.149 Å), and is 8.2 Å thick, with its lowest 45% of atoms held. It has narrow (110) terraces, between close-packed steps. In rev-vdW-DF2's tests of this slab with Cl, CO and an adatom, a finer k-mesh than the energies' moved an energy of adsorption by up to 0.02 eV (0.9%), a wider cell (where the site was the same) by 0.010 eV (0.5%), and more held layers by 0.007 eV (0.4%), where the percentages are of those energies' mean size.", "method": "Plane-wave PAW DFT. rev-vdW-DF2 made the structures and vibrations, from starts that learned potentials proposed, and r²SCAN+rVV10, optB88-vdW and RPBE are single points on those structures. optB88-vdW is close kin to rev-vdW-DF2, so their agreement shows little, and RPBE has no dispersion, so it binds large fragments too weakly. A star marks what is adsorbed. Each fragment is alone in its cell on a clean face, where a film that grows is crowded and rough. Energies are electronic, with no zero-point energy unless they say so. The slab is Mo66, with its lowest 30 atoms held, in a cell of 1.11 nm² by 25 Å, with a dipole correction. Its k-mesh is 2×2 shifted for structures and 3×3 for energies, which are extrapolated from a Gaussian smearing of 0.2 eV. Each energy had a search for lower electronic states. rev-vdW-DF2's also tested for a magnet, and the other methods have spin only where it found one. Free molecules and solids were relaxed in rev-vdW-DF2 too, in cells and meshes of their own, and each method has one cutoff for them and the slab. Atoms count as bonded within 1.22 times the sum of their covalent radii plus 0.1 Å, and hollows of different stacking aren't told apart. Wavenumbers are with the slab held still, so by the reduced mass the stretch of a bond to one of its atoms is too low, by up to about half where that atom is much the lighter.", "search": "The learned potential PET-MAD relaxed 112 starts, which were made by docking it at random sites. It then tried 64 changes to the lowest. Another learned potential relaxed 144 more starts. DFT relaxed 3 of the proposed structures.", "known_errors": ["Against 9 binding energies of H, O and small molecules on Ru, Rh and Ir, derived from measurements, the mean absolute error was 0.33 eV (29% of the mean size) in rev-vdW-DF2, 0.49 (43%) in r²SCAN+rVV10, 0.33 (29%) in optB88-vdW and 0.29 (25%) in RPBE. In rev-vdW-DF2, all of them were too strong. RPBE's error is mostly that of NH₃ and two alkanes, which it binds too weakly or not at all. In rev-vdW-DF2, 7 differences between them of over 0.2 eV (0.61 on average) were 25% off, and 100% had the right sign. So rev-vdW-DF2 missed our pass mark (0.2 eV and 25%, with differences under 50% off and 85% right in sign). Trends between faces are barely tested. No measured case had a halogen, a precursor or a large ligand, or was on Mo or a compound.", "In all 26 whole reactions that were checked against tabulated enthalpies (of metal halides, carbonyls and RuO₄), all four methods put the way from the gaseous precursor to the film too far uphill, by a mean 1.6 to 1.9 eV a molecule (47% to 57% of the mean size). Their spread doesn't show this error, and how it's shared among the steps is unknown.", "A random 75 early fragments were searched again, about three times as hard and from another seed. In rev-vdW-DF2 that found a state over 0.1 eV lower (3% of a mean formation energy) in 6 of them, by at most 0.8 eV. The larger ones among them had had about 50 to 65 starts on PET-MAD, where later ones have 112."], "first_starts_that_became_something_else_on_PET-MAD": {"AlBr* + 2 Br*": 67, "Al* + 3 Br*": 29, "AlBr2* + Br*": 11}, "outcome": "No minimum was found in which it stays whole. In rev-vdW-DF2 the lowest of its starts relaxed to AlBr* + 2 Br*.", "run_times": ["a search for a fragment's poses with the learned potential PET-MAD (70 atoms): 840 s on 16 vCPUs (Intel Xeon).", "relaxations with a learned potential, and not DFT (70 atoms): 19 s on one shared H100.", "rev-vdW-DF2 relaxation of a slab, 4 runs (66 to 70 atoms): 29 to 572 s each on 16 vCPUs (AMD EPYC, Intel Xeon).", "rev-vdW-DF2 single point on a slab, with a search for lower electronic states, 2 runs (66 atoms): 16 to 300 s each on 16 vCPUs (AMD EPYC).", "r²SCAN+rVV10 single point on a slab, with a search for lower electronic states (66 atoms): 117 s on 16 vCPUs (AMD EPYC).", "optB88-vdW single point on a slab, with a search for lower electronic states (66 atoms): 36 s on 16 vCPUs (AMD EPYC).", "RPBE single point on a slab, with a search for lower electronic states (66 atoms): 34 s on 16 vCPUs (AMD EPYC)."]}